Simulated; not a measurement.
{"formula": "WC", "space_group": "P-6m2", "property": "sound speeds, the Debye temperature, and rough estimates of the thermal conductivity", "method": {"name": "Christoffel's equation for sound, starting from the crystal as relaxed in PBE+D3", "program": "dft", "run_in": "PBE+D3", "by_quantity": ["Debye temperature, longitudinal speed of sound, transverse speed of sound: PBE+D3, from the elastic constants"], "in_general": "The elastic constants, from strained cells in the ground state's own method, give the speeds and the Debye temperature. Cahill's model gives the conductivity of a glass, and Slack's formula a rough one for the crystal, with no scattering calculated and the anharmonicity guessed from Poisson's ratio. In our test on 51 measured crystals, with r²SCAN's elastic constants, Slack's was typically off by a factor of 2.6, either way. The ground state's own program gives the stresses. Our own scripts fit the elastic constants to them, and apply the published formulas."}, "structure": {"cell": {"a": 2.902, "c": 2.832}, "sites": [["W", "1a", 0, 0, 0], ["C", "1d", "1/3", "2/3", 0.5]], "relaxed_in": "PBE+D3", "starting_structure": "a measured one from the Crystallography Open Database"}, "values": {"longitudinal_sound_speed_of_a_polycrystal_in_km/s": 7.11, "shear_sound_speed_of_a_polycrystal_in_km/s": 4.33, "Debye_mean_of_the_sound_speeds_in_km/s": 4.76, "highest_sound_speed_in_any_direction_in_km/s": 7.89, "lowest_sound_speed_in_any_direction_in_km/s": 3.94, "acoustic_impedance_of_a_polycrystal_in_MRayl": 111.9, "Debye_temperature_from_the_elastic_constants_in_K": 651, "least_lattice_thermal_conductivity_at_300_K_by_Cahill's_model_in_W/(m_K)": 1.44, "lattice_thermal_conductivity_at_300_K_by_Slack's_formula_in_W/(m_K)": null}, "notes_on_the_results": {"notes": ["Sound, from the elastic constants by the DFT code's PBE+D3: in a polycrystal 7.11 km/s lengthwise and 4.33 in shear, from a bulk modulus of 402 GPa, a shear modulus of 295 GPa and a density of 15.74 g/cm³. Its acoustic impedance is 111.9 MRayl.", "The three waves' speeds in km/s are 6.81, 4.49 and 3.94 along a; 7.89, 4.49 and 4.49 along c. Over all directions they range from 3.94 to 7.89.", "Debye temperature: 651 K, from a mean speed of 4.76 km/s, which is over the single crystal's directions and weights the slowest waves most.", "Cahill's model gives 1.44 W/(m K) at 300 K for the conductivity that its lattice would have as a glass, which is roughly the least that it could have.", "In PBE+D3 it is a metal, whose electrons carry and scatter heat, so Slack's estimate is left out."]}, "run_times": {"this_calculation": ["PBE+D3 relaxation in a fixed cell for the elastic constants, 2 runs (2 atoms, 22,736 k-points, 1 step): 17 to 18 s each on 4 vCPUs (Intel Xeon).", "PBE+D3 relaxation in a fixed cell for the elastic constants, 2 runs (2 atoms, 22,736 k-points, 3 steps): 22 s each on 16 vCPUs (Intel Xeon).", "Together these used 14 vCPU-minutes."]}}